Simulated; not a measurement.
{"formula": "PbMgCdF6", "space_group": "P-31c", "property": "spin–orbit splittings at the band edges", "method": {"name": "r²SCAN with spin–orbit coupling", "program": "dft", "known_error": "In our tests on 11 semiconductors with no atom heavier than tellurium, r²SCAN's split-off energies were typically 5% under the measured ones (in Carrier and Wei, arXiv:cond-mat/0403409), while its gaps are usually too narrow, and its spin splittings have had only one test against measurement (Sakano et al., arXiv:1205.3005)."}, "notes": ["The bands, and so the gap, were made self-consistent with spin–orbit coupling, with no atom moved.", "The crystal has an inversion, which with time reversal keeps every level twofold, so no band's spins are split.", "Coordinates of k are in the reciprocal axes of the conventional cell.", "The remaining notes are on the crystal's structure and ground state.", "Without spin–orbit coupling, the gap in r²SCAN of a halide of Tl or Pb is typically about 10% too narrow.", "With spin–orbit coupling a gap in r²SCAN is usually too narrow, so it needn't be nearer the real one than the gap without."], "structure": {"cell": {"a": 5.595, "c": 10.156}, "sites": [["Pb", "2b", 0, 0, 0], ["Mg", "2c", "1/3", "2/3", 0.25], ["Cd", "2d", "2/3", "1/3", 0.25], ["F", "12i", 0.0317, 0.3758, 0.1411]], "relaxed_in": "r²SCAN", "starting_structure": "a calculated one from the Alexandria database"}, "values": {"r²SCAN_gap_without_the_coupling_eV": 4.65, "r²SCAN_gap_with_the_coupling_eV": 4.39, "valence_top_at": "near k = (0.33, 0.33, 0.38)", "conduction_bottom_at": "Γ", "valence_spin_splitting_meV": 0, "valence_spin_splitting_coefficient_α_eV_Å": 0, "conduction_spin_splitting_meV": 0, "conduction_spin_splitting_coefficient_α_eV_Å": 0}, "ground_state": {"method": "r²SCAN", "program": "dft", "energy_above_hull_meV_per_atom": 51, "magnetic_order": "none"}, "notes_on_the_results": {"notes": ["Without the coupling, neither edge is a threefold level that lies clear of the other bands, so no split-off energy is given."]}, "run_times": {"this_property": ["r²SCAN+SOC single point with band energies (18 atoms, 48 k-points, with a search for the band edges over many further k-points): 13 s on 16 vCPUs (Intel Xeon)."]}}